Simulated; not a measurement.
{"property": "capture of carriers at a defect's level", "host": "monoclinic HfO₂", "formula": "HfO2", "space_group": "P2_1/c", "defect": "S on a site of O next to Zr on a site of Hf", "symbol": "S_O–Zr_Hf", "level": "(0/-1)", "lies_on": "site 2 of O's 2 kinds (3 Hf at a mean 2.08 Å in the crystal)", "series": ["Capture at the levels of S_O–Zr_Hf in monoclinic HfO₂", "Capture at the (0/-1) level of S_O in monoclinic HfO₂, alone and with a neighbouring defect", "Capture at the (0/-1) level of Zr_Hf in monoclinic HfO₂, alone and with a neighbouring defect"], "method": "Every value is calculated by DFT, and not measured, in our plane-wave PAW DFT code. Each is under its method's name: the screened hybrid HSE06; DD-r²SCAN, which is r²SCAN with a share of 1/ε∞ = 0.22 of unscreened exact exchange; the middle-range hybrid HISS; or plain r²SCAN, whose gap is too narrow. The cell has 144 sites, on r²SCAN's lattice, with one mean-value k-point and smooth cutoffs centred on 510 eV (HSE06 and HISS) and 540 eV (DD-r²SCAN and r²SCAN). Each charge's start came from a search of many sites, shapes and spins in r²SCAN and HSE06, on an earlier build. HSE06 relaxed those starts. To find two states that a downhill path joins, one charge's structure is then given the other charge and relaxed. Each method relaxed both states at those spins, and followed each along the line through the minima, with closed shells kept unpolarised. Lower electronic states were searched for at both minima's structures, and not at the other points. The points take a looser SCF tolerance than the default, which moved a test's energy by under 0.2 meV. Where the carrier leaves its orbital on the defect, the difference of the two curves is extended as a straight line. Levels have Kumagai and Oba's correction (Phys. Rev. B 89, 195205), and count from that method's own band edges. The ions beyond the cell are added, as a second vibration that a point charge displaces, to the relaxation energies, Huang–Rhys factors, light, barriers and cross-sections. Cross-sections follow Alkauskas, Yan and Van de Walle (Phys. Rev. B 90, 075202), on each method's anharmonic curves. All take HSE06's electron–phonon coupling with the bands within 26 meV of the edge, uncorrected for the cell's charge, and a point charge's Sommerfeld factor at HSE06's harmonic mean mass. That analysis is by our own code. There is no spin–orbit coupling, dispersion term, vibrational entropy or narrowing of the gap by vibrations.", "lab_check": {"result": "This kind missed most of the marks that were set before it was compared with measurements. Only its levels passed. The figures are HSE06's, mostly for Si, Ge and GaN, and no gate oxide or silicon nitride was checked.", "levels": "Passed in HSE06 and DD-r²SCAN, and missed in the other two. 55 of 57 were found, and missed by 0.13 eV on average (10% of the gap), and by up to 0.67. DD-r²SCAN's missed by 0.13, HISS's by 0.18 and r²SCAN's by 0.28. Differences within a host missed by 0.14 eV, which is 90% of their mean size, though those over 0.2 eV had the right sign in 93% of pairs. The only three in oxides (Ga₂O₃ and ZnO) were all about 0.4 eV too shallow (34 to 71% of their depth). HSE06's gaps of GaN and AlN are 8% too narrow, and the other hybrids' 5 to 16% too wide. Oxides' gaps may be further off.", "relaxation_energies": "Missed. 20 were too large by 0.17 eV on average (53% of the measured mean), as an offset and not a factor, and the other hybrids' were larger still. In GaN about 0.07 eV of that comes from how the measured ones are defined. Changes within a host were good to 28%, and those over 0.1 eV had the right sign in 96% of pairs. Ten phonon energies were 37% too low, largely as they leave out the ions beyond the cell.", "light": "Missed. All 16 energies were too low, by 0.45 eV on average (17%; DD-r²SCAN's missed by 12% and HISS's by 11%) and by up to 1.3 in ZnO, though changes over 0.2 eV within a host all had the right sign. Ten widths in GaN were within 11% on average, but their order was unreliable.", "cross_sections": "Missed badly. 30 of 44 got a value. The 16 that release under three times their relaxation energy were off by a median factor of 10, and by up to 10⁵. The other 14 were off by a median factor of about 6,000, and by up to 10¹⁰ or more, nearly all too low, as were all 7 at attractive centres.", "barriers": "Missed. The cross-sections' own had a value for only 11, which missed by 0.02 eV on average, or as much as their size. Of the 16 classical barriers on the curves, 8 were under 0.1 eV, and the rest were 0.12 to 2.3 eV. So a high barrier or a small cross-section here doesn't show that the real capture is slow."}, "known_error": "A random sample, of 69 levels of 25 defects, was repeated in HSE06 in a cell about twice as large, at one k-point. In gaps over 2 eV the levels moved by 0.3% of the gap on average, the relaxation energies by 1.5% of their mean and the barriers by 5% of theirs. In narrower gaps those were 1.3%, 7% and 27%, the last mostly in a few cases. Cross-sections typically moved under twofold, but at worst by over 10⁵ (in Ge). By the later, fuller set of those repeats, about one in nine distances between the minima, and one in seven Huang–Rhys factors, moved by 10% or more. Searching 26 crossings in all coordinates changed their barriers by about 20% of their mean, and lowered 5 by over 0.1 eV. In a small cell, VASP's HSE06 repeated 172 sums of the two relaxation energies to 0.3% of their mean in the wider gaps, and to 0.5% in the narrower. In one more it ended in another electronic state, and was 55% higher. A barrier that rests on an extended curve is rough. Searching 61 defects again, with three times the random moves, found a lower state at 7 of their 183 stable charges (4%).", "definitions": "Q is the mass-weighted distance along the straight line from the higher charge's minimum (x = 0) to the lower's (x = 1). A charge's relaxation energy is its energy at the other's structure above its own minimum. Its phonon energy is from the cell's curvature along Q about that minimum, and its Huang–Rhys factor counts the phonons in its relaxation. A barrier on the curves is the least classical energy at which the two states meet, with the carrier at its band's edge. Tunnelling or a crossing off the line can make a real activation energy far lower, and a repulsive centre's field adds to it. Marcus's is (released − λ)²/4λ, for the mean relaxation energy λ, where the two are within twofold. A capture is inverted if it releases more than the final charge's relaxation energy. Light's energies are vertical ones, between the level and that band's edge. They're given where they lie in the gap and both charges keep the carrier on the defect, and don't show that it glows. A width is at half height, for a Gaussian. It takes one vibration along the line for all those in the cell, and so is narrower than they would give wherever soft and stiff ones both take part. A cross-section is for direct capture by many phonons alone, into one final structure, and is the coefficient over √(3kT/m), with the density-of-states mass. It leaves out capture through excited or hydrogen-like states, other vibrations, Auger capture and light, so a real one can be far larger. The carrier is taken to be in its band, though many oxides trap holes by themselves. A host's atom between the sites, with an empty site beside it, has sometimes just swung aside by about 1 Å, with its bonds whole. A small v is a vacancy.", "notes_with_values_in_HSE06_unless_they_name_another_method": ["In this host HSE06 traps a hole with no defect, about 0.11 eV from its band's edge. So a defect binds one only by as much as its level is deeper than that.", "Some of these results are doubtful; see the notes after them."], "band_gap_eV": {"HSE06": 5.72, "DD-r²SCAN": 6.58, "HISS": 6.58, "r²SCAN": 4.59}, "level_above_valence_band_eV": {"HSE06": 5.26, "DD-r²SCAN": 5.75, "HISS": 5.95, "r²SCAN": 4.43}, "distance_between_the_minima_u½Å": {"HSE06": 1.86, "DD-r²SCAN": 1.9, "HISS": 1.8, "r²SCAN": 1.75}, "longest_move_of_an_atom_Å": {"HSE06": 0.17, "DD-r²SCAN": 0.17, "HISS": 0.16, "r²SCAN": 0.16}, "part_of_each_relaxation_energy_from_ions_beyond_the_cell_eV": 0.28, "states": [{"charge": 0, "net_spin_μB": 0, "structure_in_HSE06": "One Zr lies on a 7-fold site of Hf, with 6 O at 2.09 to 2.21 Å and 1 S at 2.38 Å. One S lies 0.71 Å from a 3-fold site of O, with 3 Hf at 2.37 to 3.04 Å, 1 Zr at 2.38 Å and 8 O at 2.68 to 3.02 Å. Those two atoms are 2.38 Å apart. Only an atom's twelve nearest neighbours are counted, and others may be as near as the last.", "relaxation_energy_eV": {"HSE06": 0.86, "DD-r²SCAN": 0.91, "HISS": 0.93, "r²SCAN": 0.76}, "phonon_energy_meV": {"HSE06": 38, "DD-r²SCAN": 38, "HISS": 41, "r²SCAN": 36}, "Huang_Rhys_factor": {"HSE06": 19.0, "DD-r²SCAN": 20.0, "HISS": 19.0, "r²SCAN": 16.0}}, {"charge": -1, "net_spin_μB": 1, "structure_in_HSE06": "One Zr lies 0.31 Å from a 7-fold site of Hf, with 6 O at 2.17 to 2.28 Å and 1 S at 2.40 Å. One S lies 0.71 Å from a 3-fold site of O, with 3 Hf at 2.37 to 3.04 Å, 1 Zr at 2.40 Å and 8 O at 2.67 to 3.02 Å. Those two atoms are 2.40 Å apart. Only an atom's twelve nearest neighbours are counted, and others may be as near as the last.", "relaxation_is_a_rough_one_from_an_extended_curve_in": "HSE06 and r²SCAN", "relaxation_energy_eV": {"HSE06": 0.72, "DD-r²SCAN": 0.76, "HISS": 0.81, "r²SCAN": 0.6}, "phonon_energy_meV": {"HSE06": 34, "DD-r²SCAN": 35, "HISS": 38, "r²SCAN": 30}, "Huang_Rhys_factor": {"HSE06": 16.0, "DD-r²SCAN": 17.0, "HISS": 17.0, "r²SCAN": 14.0}}], "electron_capture": {"reaction": "S_O–Zr_Hf(0) + e⁻ → S_O–Zr_Hf(-1)", "centre": "neutral", "energy_released_eV": {"HSE06": 0.45, "DD-r²SCAN": 0.83, "HISS": 0.62, "r²SCAN": 0.15}, "barrier_rests_on_an_extended_curve_in": "HSE06, DD-r²SCAN and r²SCAN", "barrier_on_the_curves_eV": {"HSE06": 0.03, "DD-r²SCAN": 0.0, "HISS": 0.01, "r²SCAN": 0.09}, "Marcus's_barrier_eV": {"HSE06": 0.04, "DD-r²SCAN": 0.0, "HISS": 0.02, "r²SCAN": 0.1}, "emitted_light_eV": {"DD-r²SCAN": 0.07}, "absorbed_light_that_frees_the_carrier_eV": {"HSE06": 1.32, "DD-r²SCAN": 1.74, "HISS": 1.55, "r²SCAN": 0.91}, "doubts_on_the_cross_section": "A value over 2.7e-14 cm² passes what s-wave scattering allows at 300 K, so it only shows that the capture is very fast.", "direct_multiphonon_cross_section_at_300_K_cm²": {"HSE06": 3.6e-14, "DD-r²SCAN": 1e-13, "HISS": 5.5e-14, "r²SCAN": 3.1e-15}, "its_range_among_the_hybrids_in_decades": 0.4, "in_HSE06": {"coupling_eV_per_u½Å": 0.093, "coupling_taken_at": "S_O–Zr_Hf(-1)", "Sommerfeld_factor_at_300_K": 1.0, "coefficient_at_300_K_cm³_per_s": 3.4e-07, "cross_section_cm²": {"150 K": 5.1e-14, "450 K": 3e-14}, "its_activation_energy_near_300_K_eV": -0.01}}, "hole_capture": {"reaction": "S_O–Zr_Hf(-1) + h⁺ → S_O–Zr_Hf(0)", "centre": "attractive", "energy_released_eV": {"HSE06": 5.26, "DD-r²SCAN": 5.75, "HISS": 5.95, "r²SCAN": 4.43}, "barrier_on_the_curves_eV": {"HSE06": "over 2.5", "DD-r²SCAN": "over 2.5", "HISS": "over 2.5", "r²SCAN": "over 2.5"}, "Marcus's_barrier_eV": {"HSE06": "over 2.5", "DD-r²SCAN": "over 2.5", "HISS": "over 2.5", "r²SCAN": "over 2.5"}, "emitted_light_eV": {"HSE06": 4.4, "DD-r²SCAN": 4.84, "HISS": 5.03, "r²SCAN": 3.68}, "its_width_at_0_K_eV": {"HSE06": 0.51, "DD-r²SCAN": 0.52, "HISS": 0.53, "r²SCAN": 0.49}, "absorbed_light_that_frees_the_carrier_eV": {"DD-r²SCAN": 6.51}, "doubts_on_the_cross_section": "In HSE06 the capture releases over three times its relaxation energy, where one vibration gives far too little, and other routes usually take over. An attractive centre often captures much faster through its hydrogen-like states.", "direct_multiphonon_cross_section_at_300_K_cm²": {"HSE06": "under 1e-24", "DD-r²SCAN": "under 1e-24", "HISS": "under 1e-24", "r²SCAN": "under 1e-24"}, "in_HSE06": {"coupling_eV_per_u½Å": 0.0074, "coupling_taken_at": "S_O–Zr_Hf(-1)", "Sommerfeld_factor_at_300_K": 15.0}}, "agreement_between_methods": {"the_level_lies": {"in the gap's upper half": "HSE06, DD-r²SCAN, HISS and r²SCAN"}, "the_lower_barrier_on_the_curves_is": {"the electron's": "HSE06, DD-r²SCAN, HISS and r²SCAN"}, "the_electron's_capture_is": {"not inverted": "HSE06, HISS and r²SCAN", "inverted": "DD-r²SCAN"}, "the_hole's_capture_is": {"inverted": "HSE06, DD-r²SCAN, HISS and r²SCAN"}, "range_of_λ_among_the_hybrids_as_percent_of_its_mean": 9}, "atoms_in_HSE06": {"orbital_that_takes_the_carrier": "By Löwdin's projections at x = 0.5 and one k-point, which can make like atoms differ, it has 52% on Zr1 (mostly d) and 9% on Hf3 (mostly d), and 5% on the half of the atoms that is furthest from the defect.", "bonds_and_near_distances_that_change_most_Å_from_0_to_-1": ["Hf4–O1 2.253 → 2.142", "O4–Zr1 2.148 → 2.244", "O1–Zr1 2.090 → 2.176", "O6–Zr1 2.206 → 2.276", "Hf5–O2 2.071 → 2.011", "O2–Zr1 2.128 → 2.176"], "columns": "atom | place at x = 0, in Å from the defect's middle | move to x = 1, in Å | moments at x = 0 and 1, in μB | Bader charges likewise", "nearest_atoms": ["Zr1 | -1.11 0.41 0.12 | -0.02 0.06 0.04 | 0.00 0.49 | 2.62 2.28", "S1 | 1.11 -0.41 -0.12 | -0.03 0.01 -0.01 | 0.00 0.03 | -1.16 -1.18", "O1 | -2.55 1.50 1.17 | -0.14 0.01 0.10 | 0.00 0.04 | -1.39 -1.43", "O2 | 0.10 2.05 -0.48 | 0.06 0.03 -0.04 | 0.00 0.03 | -1.35 -1.35", "O3 | -2.10 1.38 -1.50 | -0.02 0.01 -0.05 | 0.00 0.02 | -1.40 -1.41", "O4 | -1.57 -1.15 -1.29 | -0.02 -0.01 -0.02 | 0.00 0.01 | -1.40 -1.41", "O5 | -0.19 0.93 2.04 | -0.01 0.03 0.01 | 0.00 0.00 | -1.36 -1.37", "O6 | -1.97 -1.22 1.34 | -0.03 -0.05 0.01 | 0.00 0.02 | -1.40 -1.41", "Hf1 | 2.17 -2.51 -0.38 | -0.01 0.02 0.01 | 0.00 0.01 | 2.67 2.66", "Hf2 | 1.59 -0.08 2.35 | -0.02 0.00 -0.02 | 0.00 0.01 | 2.70 2.69", "O7 | 3.16 -1.30 1.36 | 0.00 0.01 0.00 | 0.00 0.00 | -1.41 -1.41", "O8 | 1.45 -1.90 -2.41 | 0.00 0.00 0.00 | 0.00 0.00 | -1.36 -1.36", "Hf3 | -3.14 2.95 -0.30 | 0.05 -0.04 0.01 | 0.00 0.11 | 2.76 2.70", "Hf4 | -3.55 -0.14 2.35 | 0.01 0.00 -0.01 | 0.00 0.04 | 2.76 2.75", "Hf5 | 1.98 2.90 -0.28 | 0.00 0.00 -0.02 | 0.00 0.02 | 2.77 2.75"]}, "curves_in_HSE06": {"columns": "x | Q in u½Å | the cell's energy in eV above its own minimum, of S_O–Zr_Hf(0) | of S_O–Zr_Hf(-1). Brackets mark a point that the curve leaves out, as one charge's electrons are changing their state there or before it, and a dash one that wasn't obtained.", "points": ["-2.07 | -3.85 | 2.605 | –", "-1.53 | -2.84 | 1.404 | –", "-1.01 | -1.87 | 0.603 | –", "-0.49 | -0.91 | 0.142 | (0.682)", "0.00 | 0.00 | 0.000 | (0.405)", "0.25 | 0.46 | 0.036 | 0.246", "0.50 | 0.93 | 0.145 | 0.115", "0.75 | 1.39 | 0.325 | 0.030", "1.00 | 1.86 | 0.576 | 0.000", "1.55 | 2.87 | 1.369 | 0.151", "2.09 | 3.87 | 2.465 | 0.609", "2.63 | 4.89 | 3.892 | 1.405", "3.21 | 5.96 | 5.709 | 2.602"]}, "host_crystal": {"primitive_cell_Å": ["5.1136 0.0000 -0.0068", "0.0000 5.1816 0.0000", "-0.8647 0.0000 5.2237"], "supercell_matrix": [[-1, 2, -1], [1, 2, 1], [2, -1, -1]], "nearest_image_Å": 12.4, "means_over_directions_in_r²SCAN": {"optical_permittivity": 4.55, "static_permittivity": 17.6, "mean_longitudinal_optical_phonon_meV": 83}, "masses_of_one_band_and_valley_in_HSE06": {"electron": {"density_of_states": 1.6, "harmonic_mean": 1.3}, "hole": {"density_of_states": 3.1, "harmonic_mean": 2.7}}}, "notes_on_the_results": {"notes_with_values_in_HSE06_unless_they_name_another_method": ["This S_O–Zr_Hf(0) lies 0.04 eV above the lowest that was found at that charge. The level between the two charges' lowest states is at 5.31 eV from the valence band's edge."]}, "run_times": ["HSE06 relaxation and search for lower electronic states in our DFT code, 3 runs (144 atoms): 30 to 48 s each on one H100.", "HSE06 in our DFT code: both charges' relaxations, the points of both curves, and the searches for lower electronic states (144 atoms): 234 s on one H100.", "HSE06 relaxation of the perfect supercell, and band edges in the primitive cell, in our DFT code (144 atoms): 19 s on one H200.", "HSE06 electron–phonon couplings with the band edges in our DFT code (144 atoms): 174 s on one H100.", "DD-r²SCAN in our DFT code: both charges' relaxations, the points of both curves, and the searches for lower electronic states (144 atoms): 301 s on one H100.", "DD-r²SCAN relaxation of the perfect supercell, and band edges in the primitive cell, in our DFT code (144 atoms): 17 s on one H200.", "HISS in our DFT code: both charges' relaxations, the points of both curves, and the searches for lower electronic states (144 atoms): 340 s on one H100.", "HISS relaxation of the perfect supercell, and band edges in the primitive cell, in our DFT code (144 atoms): 49 s on one H200.", "r²SCAN in our DFT code: both charges' relaxations, the points of both curves, and the searches for lower electronic states (144 atoms): 1,119 s on 32 vCPUs (AMD EPYC 9755).", "r²SCAN relaxation of the perfect supercell, and band edges in the primitive cell, in our DFT code (144 atoms): 20 s on 32 vCPUs (AMD EPYC)."]}